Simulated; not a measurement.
{"formula": "Mg3PuN4", "space_group": "P2/c", "property": "relaxed structure and formation energy", "method": {"name": "r²SCAN", "program": "dft", "known_error": "On compounds of Pa to Cm in our tests, with or without rVV10, it missed over 50 measured formation enthalpies by 0.07 to 0.08 eV per atom and 147 volumes by 2.2% on average."}, "notes": ["A learned potential took the relaxation's first steps, and DFT finished it. No distortion of lower symmetry was looked for, except any that an order of spins or orbitals brings, so the crystal may be unstable against one.", "The values with spin–orbit coupling rest on a further run, with no atom moved and the spins started along c. All the others leave it out. With Pa to Cm we haven't tested the coupling's effect on the formation energy against measurement, and it can differ much between functionals and between programs.", "The hull is built from a list of measured and predicted phases of these elements, in the same method. Most of those were relaxed by a learned potential and then loosely by DFT, which in a few left the potential's cell as it was.", "In our tests the cohesive energies of Th to Cm missed by up to 1 eV per atom.", "The density takes Pu's mass number as 244.", "A label such as Mg1 counts that element's sites, in the structure's order.", "The formation energy is relative to hcp Mg, distorted δ-Pu (not its usual form, antiferromagnetic in r²SCAN, unlike the real metal) and N₂ molecules.", "A partly filled 5f shell has several states in r²SCAN, and a calculation can end in one that is up to 0.1 eV per atom above the lowest, with another gap and another ranking of the magnetic orders.", "The moments on plutonium are the spins alone, without the orbital moment, which opposes the spin and is usually as large or larger. The real moments on plutonium, and their order, may be quite different, or they may vanish.", "Plutonium has no stable isotope, so this crystal is radioactive.", "r²SCAN can choose the wrong magnetic order, or give one to a crystal that really has none."], "caution": "Some of these results are doubtful; see the notes after them.", "structure": {"cell": {"a": 5.541, "b": 6.256, "c": 5.667, "beta": 112.6}, "sites": [["Mg", "2e", 0, 0.1142, 0.25], ["Mg", "2e", 0, 0.631, 0.25], ["Mg", "2f", 0.5, 0.8748, 0.25], ["Pu", "2f", 0.5, 0.3636, 0.25], ["N", "4g", 0.2535, 0.13, 0.0168], ["N", "4g", 0.2662, 0.3912, 0.5112]], "relaxed_in": "r²SCAN", "before_relaxation": {"source": "a calculated one from the Alexandria database", "space_group": "P2/c", "cell": {"a": 5.532, "b": 6.313, "c": 5.68, "beta": 111.73}, "sites": [["Mg", "2e", 0, 0.1132, 0.25], ["Mg", "2e", 0, 0.6307, 0.25], ["Mg", "2f", 0.5, 0.8741, 0.25], ["Pu", "2f", 0.5, 0.3617, 0.25], ["N", "4g", 0.2533, 0.1309, 0.0148], ["N", "4g", 0.2688, 0.3909, 0.5067]]}}, "values": {"formation_energy_eV_per_atom": -1.041, "energy_above_hull_meV_per_atom": 43, "cohesive_energy_eV_per_atom": 4.48, "band_gap_eV": 0.5, "gap_is_direct": false, "least_direct_gap_eV": 0.53, "density_g_per_cm3": 6.83, "volume_Å3_per_atom": 11.34, "magnetic_order": "antiferromagnetic", "kind_of_order_is_decided_in_this_method": true, "net_moment_μB_per_formula_unit": 0.0, "formation_energy_with_spin_orbit_eV_per_atom": -1.1, "band_gap_with_spin_orbit_eV": 0.47, "dimensions_of_bonding": 3, "is_polar": false, "nearest_neighbours_Å": {"Pu–N": 2.09, "Mg–N": 2.19}, "neighbours": {"Mg1": "6 N (2 at 2.23, 2 at 2.27 and 2 at 2.39 Å) [MgN₆ octahedron, angles 87 to 93°]", "Mg2": "6 N (2 at 2.20, 2 at 2.22 and 2 at 2.36 Å) [MgN₆ octahedron, angles 85 to 95°]", "Mg3": "6 N (2 at 2.19, 2 at 2.22 and 2 at 2.40 Å) [MgN₆ octahedron, angles 83 to 96°]", "Pu": "6 N (2 at 2.09, 2 at 2.13 and 2 at 2.32 Å) [PuN₆ octahedron, uneven bonds, angles 84 to 94°]", "N1": "1 Pu at 2.09 Å and 5 Mg at 2.19 to 2.40 Å", "N2": "2 Pu at 2.13 and 2.32 Å and 4 Mg (2 at 2.22, 1 at 2.36 and 1 at 2.39 Å)"}, "shortest_distances_of_other_pairs_Å": {"Mg–Mg": 3.02, "Mg–Pu": 3.06, "Pu–Pu": 3.31}, "lowest_mixture_of_other_formulas": [{"formula": "Mg4PuN5", "space_group": "I4/m", "share_of_atoms": 0.625, "formation_energy_eV_per_atom": -1.026, "structure_is_by_analogy": true}, {"formula": "Mg2PuN3", "space_group": "Pnma", "share_of_atoms": 0.375, "formation_energy_eV_per_atom": -1.149, "structure_is_from": "Alexandria"}], "energy_above_that_mixture_meV_per_atom": 32}, "notes_on_the_results": {"notes": ["Through its 6 N, Mg1 shares edges with 10 Mg and 2 Pu, and corners with 2 Mg (Mg–N–Mg 176°) and 4 Pu. Through its 6 N, Mg2 shares edges with 8 Mg and 4 Pu, and corners with 4 Mg (Mg–N–Mg 174 to 175°) and 2 Pu. Through its 6 N, Mg3 shares edges with 8 Mg and 4 Pu, and corners with 6 Mg (Mg–N–Mg 174 to 176°). Through its 6 N, Pu shares edges with 10 Mg and 2 Pu, and corners with 6 Mg.", "The crystal lies 43 meV per atom above another structure of this formula, one built by analogy with a form of Ca₃UN₄, in space group I4/mmm. That structure has a formation energy of −1.084 eV per atom and 11.2 Å³ per atom, and is listed with 8 atoms in its primitive cell. On its own mesh of k-points, that structure's gap is 0.3 eV in r²SCAN (a full calculation may find another magnetic order, and a gap that differs by about 1 eV).", "The relaxed crystal is itself among the listed phases, one from Alexandria.", "Its gap is called direct or indirect in the zone of the magnetic cell, which is twice as large as the crystal's primitive cell and folds its bands. r²SCAN puts the filled 5f levels of plutonium too high and the empty ones too low, so the real gap may be much wider than r²SCAN's.", "Spin–orbit coupling changes the gap by at most a third, and on average narrows the direct gaps by under a third of the least one, so the bands are taken not to be inverted by it. Its band edges weren't searched for again with spin–orbit coupling, so its gap with that may be too wide."]}, "run_times": {"relaxation_and_ground_state": ["The learned potential PET-OMat, first guess at the structure, which DFT may not use (16 atoms): 10 s on 4 vCPUs (AMD EPYC).", "r²SCAN single point, 22 runs: from 6 s (16 atoms, 60 k-points, light settings) to 3.4 min (32 atoms, 36 k-points, spin-polarised, light settings) on 4 vCPUs, summing to 32 min.", "r²SCAN single point, 3 runs (spin-polarised): from 10 s (16 atoms, 48 k-points) to 17 s (32 atoms, 36 k-points, light settings) on one H100 GPU, summing to 41 s.", "r²SCAN single point, 11 runs (spin-polarised): from 31 s to 2.6 min (both of those: 32 atoms, 132 k-points) on 16 vCPUs, summing to 13 min.", "r²SCAN relaxation (16 atoms, 120 k-points, spin-polarised, 8 steps): 21 s on one H100 GPU.", "r²SCAN relaxation (32 atoms, 60 k-points, spin-polarised, 11 steps): 5.7 min on 16 vCPUs (Intel Xeon).", "r²SCAN single point with band energies, 2 runs (32 atoms, 132 k-points, spin-polarised): 55 s (bands at 10 k-points) and 82 s (bands at 125 k-points) on 16 vCPUs (AMD EPYC).", "r²SCAN single point with band energies, 2 runs (32 atoms, spin-polarised): 93 s (30 k-points, bands at 14 k-points) and 4.0 min (132 k-points, bands at 15 k-points) on 4 vCPUs.", "r²SCAN+SOC single point with band energies (32 atoms, 30 k-points, bands at 14 k-points): 29 s on one H100 GPU.", "Together these used 8.1 vCPU-hours and 91 s of an H100."]}}